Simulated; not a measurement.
{"formula": "Zr5Co4Ru", "space_group": "P4/mmm", "property": "relaxed structure and formation energy", "method": {"name": "r²SCAN", "program": "dft", "known_error": "On magnetic metals in our tests, it missed measured formation enthalpies by 0.08 eV per atom and volumes by 2% on average. Its competing phases and elements may have used any of our builds. Put on one zero, their energies agreed within 0.13 meV per atom in nine of ten, but about one magnetic run in fifty ended in another state."}, "notes": ["A learned potential took the relaxation's first steps, and DFT finished it. No distortion of lower symmetry was looked for, except any that an order of spins or orbitals brings, so the crystal may be unstable against one.", "The hull is built from a list of measured and predicted phases of these elements, in the same method. Most of those were relaxed by a learned potential and then loosely by DFT, which in a few left the potential's cell as it was.", "In our tests the cohesive energies of 22 transition metals missed by 0.4 eV per atom on average, and a compound carries its elements' errors in proportion.", "The states at the Fermi level are averaged over about 0.1 eV.", "A label such as Zr1 counts that element's sites, in the structure's order.", "The formation energy is relative to ω-Zr (lower in r²SCAN than its usual form), ferromagnetic fcc Co (lower in r²SCAN than its usual form) and hcp Ru.", "Our list of phases has no other structure of this formula, so none was compared.", "r²SCAN puts the magnetic metals Cr, Fe and Co too low in energy beside many of their compounds, so one that has been made can seem unstable, most of all where that element is among its competing phases. In our tests, the formation energies of CoSb, Co₂P, Zr₂Co, HfCo₂, FeGe, FeSi and Cr₃Si lay about 0.1 to 0.2 eV per atom above measured ones, but those of Pt's alloys with Cr or Fe (CrPt₃, FePt, FePt₃ and Fe₃Pt) lay about as far below.", "r²SCAN can give a metal moments that are too large, or that the real one lacks, and can choose the wrong order."], "values": {"formation_energy_eV_per_atom": -0.394, "energy_above_hull_meV_per_atom": 4, "cohesive_energy_eV_per_atom": 5.76, "band_gap_eV": 0.0, "states_at_fermi_level_per_eV_per_atom": 0.53, "unenhanced_sommerfeld_coefficient_mJ_per_K2_per_mol_of_atoms": 1.24, "density_g_per_cm3": 7.89, "volume_Å3_per_atom": 16.7, "magnetic_order": "ferromagnetic", "kind_of_order_is_decided_in_this_method": true, "net_moment_μB_per_formula_unit": 4.01, "dimensions_of_bonding": 3, "is_polar": false, "nearest_neighbours_Å": {"Zr–Co": 2.78, "Zr–Ru": 2.81}, "neighbours": {"Zr1": "8 Co at 2.78 Å and 6 Zr (2 at 3.20 and 4 at 3.22 Å)", "Zr2": "8 Co at 2.79 Å and 6 Zr (2 at 3.20 and 4 at 3.22 Å)", "Zr3": "4 Co at 2.78 Å, 4 Ru at 2.81 Å and 6 Zr (1 at 3.20, 4 at 3.22 and 1 at 3.30 Å)", "Co1": "8 Zr (4 at 2.78 and 4 at 2.79 Å) and 6 Co (1 at 3.19, 1 at 3.21 and 4 at 3.22 Å)", "Co2": "8 Zr (4 at 2.78 and 4 at 2.79 Å), 5 Co (1 at 3.21 and 4 at 3.22 Å) and 1 Ru at 3.24 Å", "Ru": "8 Zr at 2.81 Å, 4 Ru at 3.22 Å and 2 Co at 3.24 Å"}, "lowest_mixture_of_other_formulas": [{"formula": "ZrCo", "space_group": "Pm-3m", "share_of_atoms": 0.8, "formation_energy_eV_per_atom": -0.318, "structure_is_from": "the Materials Project"}, {"formula": "ZrRu", "space_group": "Pm-3m", "share_of_atoms": 0.2, "formation_energy_eV_per_atom": -0.72, "structure_is_from": "the Materials Project"}], "energy_above_that_mixture_meV_per_atom": 4}, "structure": {"cell": {"a": 3.22, "c": 16.101}, "sites": [["Zr", "1a", 0, 0, 0], ["Zr", "2g", 0, 0, 0.199], ["Zr", "2g", 0, 0, 0.3977], ["Co", "2h", 0.5, 0.5, 0.0991], ["Co", "2h", 0.5, 0.5, 0.2987], ["Ru", "1d", 0.5, 0.5, 0.5]], "relaxed_in": "r²SCAN", "before_relaxation": {"source": "a calculated one from the Alexandria database", "space_group": "P4/mmm", "cell": {"a": 3.219, "c": 16.036}, "sites": [["Zr", "1a", 0, 0, 0], ["Zr", "2g", 0, 0, 0.1979], ["Zr", "2g", 0, 0, 0.3962], ["Co", "2h", 0.5, 0.5, 0.0988], ["Co", "2h", 0.5, 0.5, 0.2976], ["Ru", "1d", 0.5, 0.5, 0.5]]}}, "run_times": {"relaxation_and_ground_state": ["The learned potential PET-OMat, first guess at the structure, which DFT may not use (10 atoms): 10 s on 4 vCPUs (AMD EPYC).", "r²SCAN single point, 8 runs (10 atoms): from 6 s (50 k-points, spin-polarised) to 20 s (512 k-points, spin-polarised) on 4 vCPUs (AMD EPYC), summing to 95 s.", "r²SCAN single point, 24 runs (spin-polarised): from 10 s (20 atoms, 144 k-points, light settings) to 3.6 min (40 atoms, 128 k-points) on 16 vCPUs, summing to 12 min.", "r²SCAN relaxation, 5 runs (spin-polarised): from 16 s (10 atoms, 256 k-points, 5 steps) to 2.8 min (40 atoms, 128 k-points, 4 steps) on 16 vCPUs (AMD EPYC), summing to 5.2 min.", "r²SCAN single point with band energies (10 atoms, 512 k-points, bands at 145 k-points, spin-polarised): 22 s on 16 vCPUs (AMD EPYC).", "Together these used 4.7 vCPU-hours."]}}